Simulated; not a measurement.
{"formula": "SrTeSe2", "space_group": "Pm", "property": "point defect", "of": {"defect": "Te vacancy", "site": ["Te", "1b", 0.3258, 0.5, 0.8731]}, "method": {"name": "DD-RSH-CAM supercell at one k-point, with the atoms held where r²SCAN+rVV10 left them after a search in PBEsol, and corrected for its size", "program": "VASP 6.6.1, with our DFT code for the band gap and the permittivities, and pydefect 0.10.1 for the correction", "known_error": "Seven anion vacancies' levels were 0.2 eV from measured ones on average."}, "notes": ["The remaining notes are on the crystal's structure and ground state.", "Without spin–orbit coupling, a narrow gap in r²SCAN+rVV10 of a compound of Sb, Te, Hg or Tl can be too wide as well as too narrow.", "With spin–orbit coupling a gap in r²SCAN+rVV10 is usually too narrow, so it needn't be nearer the real one than the gap without."], "caution": "Some of these results are doubtful; see the notes after them.", "values": {"host_band_gap_eV": 0.97, "stable_charges": null, "transition_levels": [{"charges": "0/-1", "above_valence_band_eV": null, "below_conduction_band_eV": null}, {"charges": "-1/-2", "above_valence_band_eV": null, "below_conduction_band_eV": null}]}, "structure": {"cell": {"a": 4.434, "b": 7.746, "c": 7.077, "beta": 92.34}, "sites": [["Sr", "1a", 0, 0, 0], ["Sr", "1b", 0.0126, 0.5, 0.3013], ["Te", "1a", 0.2559, 0, 0.4734], ["Te", "1b", 0.3258, 0.5, 0.8731], ["Se", "2c", -0.0094, 0.25, 0.6492], ["Se", "2c", 0.5133, 0.2546, 0.1405]], "relaxed_in": "r²SCAN+rVV10", "starting_structure": "a calculated one from the Alexandria database"}, "ground_state": {"method": "r²SCAN+rVV10", "program": "our DFT code", "energy_above_hull_meV_per_atom": 56, "magnetic_order": "none"}, "notes_on_the_results": {"notes": ["Charges from +2 to −2 were calculated, in a supercell of 48 atoms whose images lie 11.5 Å apart. There, at one mean-value k-point, away from Γ, VASP relaxed nine defect structures with PBEsol, and then, with r²SCAN+rVV10, the best at each charge that the defect held. A relaxation stops, often at its first step in the second functional, once it is predicted to gain under 4 meV more in the first or 8 meV in the second, and that gain is counted. One that runs out of steps may have up to 50 meV left. The size correction (after Kumagai and Oba) uses a static permittivity of 9 to 41 by axis. Of two sites it is on the one that is lowest at a charge of 0, by 0.03 eV in PBEsol. Its other charges were started only there, and on another site its levels may differ.", "VASP then ran DD-RSH-CAM on one of the defect's structures and on the perfect cell, with the atoms held. Those are the states that were stable in r²SCAN or might become so, and the hybrid hasn't tested any other charge. The valence-band top is the perfect cell's highest level, moved by r²SCAN's step from its k-point to the true top, and the gap of 1.0 eV is DD-RSH-CAM's by our DFT code. These values leave out spin–orbit coupling, which narrows the ground state's gap by 0.12 eV. DD-RSH-CAM's share of exact exchange falls from 100% at short range to 9% at long range, which is the inverse of the crystal's electronic permittivity, and is half way between at 0.4 Å.", "As the Fermi level rises through the gap, the defect's charge seems to go from 0 to −1, then −2. (0/−1) isn't settled: at a charge of 0, a further hole may well be held like the one before it, but this method can't show by how much. (−1/−2) isn't settled: at a charge of −1, its hole might trap itself in so polar a crystal, and no distortion that would trap it was calculated. It isn't known whether the defect can turn positive.", "Counting from the valence-band top, the study from r²SCAN+rVV10's energies, in HSE06's gap of 0.9 eV, has (0/−1) not settled; (−1/−2) not settled. Not all of that study's levels are settled.", "At a charge of −2, its 4 nearest Se (at first 2.79 to 2.88 Å away) move by up to 0.2 Å outwards and 0.1 Å inwards, and its nearest Sr (at first 3.38 Å away) moves about 0.1 Å inwards."]}, "run_times": {"this_property": ["Our DFT code, r²SCAN DFPT permittivity and Born charges with their ground state (8 atoms, 90 k-points, 420-point k-mesh for the density and further k-points of its own for the field's response): 77 s on 16 vCPUs (AMD EPYC).", "Our DFT code, RPA@r²SCAN dielectric matrix at one q-point with its ground state (8 atoms, 2 k-points, 1,013 empty bands, 150 eV screening cutoff): 10 s on 16 vCPUs (AMD EPYC).", "Our DFT code, DD-RSH-CAM single point (8 atoms, 72 k-points): 1.9 min on 16 vCPUs (AMD EPYC).", "Our DFT code, DD-RSH-CAM's screened stand-in single point with band energies (8 atoms, 72 k-points, bands at 4 k-points): 2.2 min on 16 vCPUs (AMD EPYC).", "Our DFT code, r²SCAN single point, 2 runs (8 atoms): 14 s (45 k-points) and 21 s (168 k-points) on 4 vCPUs (AMD EPYC).", "Our DFT code, r²SCAN single point with band energies (8 atoms, 90 k-points, bands at 176 k-points): 17 s on 16 vCPUs (AMD EPYC).", "Our DFT code, r²SCAN single point with band energies, 2 runs (8 atoms, 90 k-points): 19 s (bands at 20 k-points) and 25 s (bands at 30 k-points) on 4 vCPUs (AMD EPYC).", "Our DFT code, HSE06 single point with band energies (8 atoms, 72 k-points, bands at 4 k-points): 2.3 min on 16 vCPUs (AMD EPYC).", "Our DFT code, r²SCAN single point with band energies (8 atoms, 84 k-points, bands at 4 k-points): 17 s on 4 vCPUs (Intel Xeon).", "Our DFT code, r²SCAN DFPT Γ-point phonons, permittivity and Born charges with their ground state (8 atoms, 90 k-points, 420-point k-mesh for the density and further k-points of its own for the field's response): 90 s on 16 vCPUs (AMD EPYC).", "pydefect, finite-size charge corrections, 8 runs: 2 to 3 s each on 4 vCPUs (AMD EPYC), summing to 17 s.", "Its runs, timed or not, include those on the perfect crystal, and the semilocal search for the defect's structures."]}}